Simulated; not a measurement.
{"formula": "Zn(O2)F2", "space_group": "P2/c", "property": "band gap and magnetic moments under pressure", "method": {"name": "r²SCAN+rVV10, from cells of slightly less and more volume with the shape and atoms relaxed, at 0 K", "program": "dft", "known_error": "In our tests of r²SCAN on nine mostly stiff crystals without moments, the gap's dE/d ln V was on average 1.0 eV from the measured one and its dE/dP 7 meV per GPa, though a soft crystal's error per GPa can be many times that, and those tests say nothing of a magnet's slopes."}, "notes": ["Its molecules, chains or layers are only weakly bound to one another, so the modulus, and any slope per GPa, is rough.", "The remaining notes are on the crystal's structure and ground state.", "A non-collinear magnetic order, of which none was calculated, may be lower.", "Where the moments lie on non-metals, the gap in r²SCAN+rVV10 can be far narrower than a hybrid functional's.", "r²SCAN+rVV10 can choose the wrong magnetic order, or give one to a crystal that really has none."], "caution": "Some of these results are doubtful; see the notes after them.", "values": {"gap_slope_with_pressure_meV_per_GPa": -27.7, "gap_slope_with_log_volume_eV": 0.56, "least_direct_gap_slope_with_log_volume_eV": 0.51, "log_moment_slope_with_log_volume": 0.01, "hydrostatic_bulk_modulus_GPa": 20.0}, "structure": {"cell": {"a": 8.045, "b": 3.092, "c": 5.378, "beta": 90.67}, "sites": [["Zn", "2e", 0, 0.2492, 0.25], ["O", "4g", 0.425, 0.1895, 0.248], ["F", "4g", 0.121, 0.2509, 0.9189]], "relaxed_in": "r²SCAN+rVV10", "starting_structure": "a calculated one from the Alexandria database"}, "ground_state": {"method": "r²SCAN+rVV10", "program": "dft", "energy_above_hull_meV_per_atom": 60, "band_gap_eV": 2.92, "magnetic_order": "antiferromagnetic"}, "notes_on_the_results": {"notes": ["With 2% less and more volume (steps of 0.02 in ln V), and the shape and atoms relaxed, in the same magnetic order, the pressure changes by +0.45 and −0.35 GPa, which is a bulk modulus of 20.0 GPa. Each 1% of volume changes a by 0.77%, b by 0.12% and c by 0.11%, and the angles too.", "The r²SCAN+rVV10 gap changes by −11 meV when squeezed and by +11 meV when stretched, so dE/d ln V is 0.56 eV and dE/dP is −27.7 meV per GPa.", "The least direct gap changes by −10 meV when squeezed and by +10 meV when stretched, so its dE/d ln V is 0.51 eV and its dE/dP is −25.6 meV per GPa.", "The integral of the spin density's size, which is 0.40 μB per atom, changes by −0.02% when squeezed and by +0.02% when stretched, so d ln m/d ln V is 0.01.", "A slope of under 1 eV in the volume is within the method's error, so even its sign is unsure.", "The remaining notes are on the crystal's structure and ground state.", "The crystal's relaxation began in space group P-3m1 with 5 atoms in the primitive cell, and didn't keep that symmetry."]}, "run_times": {"this_property": ["r²SCAN+rVV10 relaxation in a fixed cell, 7 runs (20 atoms, 144 k-points, spin-polarised): from 19 s (2 steps) to 51 s (5 steps) on 16 vCPUs (AMD EPYC), summing to 4.3 min.", "r²SCAN+rVV10 single point with band energies, 3 runs (20 atoms, 144 k-points, bands at 63 k-points, spin-polarised): 12 to 23 s each on 16 vCPUs (AMD EPYC), summing to 57 s.", "Together these used 84 vCPU-minutes."]}}